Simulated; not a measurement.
{"what": "the F 1s, As 3d and Al 2p XPS lines at a defect", "defect": "a dangling bond on As, backed by two Ga and one In", "passivant": "F", "place": "0.6 Å into the In₀.₅Ga₀.₅As from interface 1, the upper (110) face of In₀.₅Ga₀.₅As under Al₂O₃", "stack": "Al₂O₃ on In₀.₅Ga₀.₅As(110)", "series": ["XPS lines: F on the dangling bonds in a stack of Al₂O₃ on In₀.₅Ga₀.₅As(110)"], "model": "The clean cell has 262 atoms and is 11.8 × 12.5 Å in the plane. It repeats 18 Å of In₀.₅Ga₀.₅As and 12 Å of amorphous Al₂O₃, with no vacuum. The cell is a periodic stack of 18 Å of In₀.₅Ga₀.₅As(110), at its own r²SCAN lattice in the plane, and 12 Å of amorphous Al₂O₃, of about 3.2 g/cm³. The alloy is ordered, with In and Ga in alternate (110) planes, and Ga in the outer ones. The channel's two faces have 8 Ga–O, 4 As–Al, 2 Ga–H and 2 As–H bonds. The film has just enough oxygen to close every shell. The learned potentials NEP89 and PET-MAD melted the film and cooled it over about 110 ps, with restraints that kept the faces' chosen bonds, the layers and a small dipole, and kept it from crystallising. It was chosen from several such quenches for a clean gap and a weak field in the channel, in r²SCAN. r²SCAN made and undid 12 defects in it, to let it settle, and relaxed its atoms and its period. A real interface has many local structures, and this is only one model. Its faces' As was allowed to bond to the film's metal but not to O, which sets a large dipole. Six As and two Ga atoms there are threefold. In HSE06 the film's bands, and probably its defects' levels with them, lie 1.5 eV lower against the channel than on a cation-terminated (001) face, and the barrier for electrons is 1.2 eV in place of 2.8. Measured barriers are nearer the latter.", "method": "XPS binding energies by ΔSCF in VASP 6.6.1, with plane waves to 420 eV and PAW potentials, in the screened hybrid HSE06, the meta-GGA r²SCAN and the GGA PBEsol, each self-consistent. A binding energy is the total energy with one core electron taken from one atom, less the ground state's, with the atoms held. The valence electrons relax about the hole. The hole is spherical and has no spin, and the other core electrons are frozen, so there are no multiplets, spin–orbit splittings, satellites or widths. The structures were relaxed beforehand in our DFT code's HSE06. The runs have the one k-point (¼, ¼, ¼). The electron leaves the cell, and the hole's periodic images are removed by this study's own solution of Komsa and Pasquarello's model, with the layers' calculated optical permittivities. That leaves a lone hole at its nearest interface, with the thick layer on each side going on for ever, and with any layer of under 8.5 Å between them as it is. No layer has free carriers. The defect has the lowest form that a search found near its site, from starts that were built by rule or proposed by learned potentials. It's named as it was built, and its bonds show what it became. Only a few of the added and near atoms have a hole. Most near ones were picked for a bond to an added atom or for the largest change of their potential in our DFT code, so they aren't typical. Each charge has the spin that a search for lower electronic states found in our DFT code, and keeps it with the hole. Of the charges that stayed at the defect, those given are up to three that HSE06 has lowest as the Fermi level crosses the gap of In₀.₅Ga₀.₅As, with the one at its top, and the neutral one of a bare O vacancy. None under −4 was tried, and those over +4 only for some impurities and added protons. The defect's own images are removed by that model too, with static permittivities, and its cell is lined up with the clean stack at the far atoms. The PAW files are Al_GW, As_GW, F, Ga_d, H, In_d and O. VASP's warning from BRMIX comes once, as a charged cell's run starts from neutral atoms' densities, and is harmless there. Where mixing didn't settle, a run went on by direct minimisation, and any error from FEXCP is that first try's.", "known_errors": "Against measurements, this study's HSE06 values (r²SCAN's at metals) were off on average by 0.32 eV (28.4%) in 55 shifts of atoms at interfaces or defects (with the right sign in 50 of the 51 of 0.3 eV or more), 0.33 eV (12.1%) in 16 shifts between layers (with the right sign in 16 of the 16 of 0.3 eV or more) and 0.42 eV (42% of a typical shift of 1 eV) in 38 lines counted from another element's or from a metal's Fermi level. Our marks are 25% with nine right signs in ten for each of the first two groups, and 0.5 eV for the third. By those, the first misses. Without GeO₂'s values, whose miss led us to change Ge's PAW file, the first group was 0.29 eV (26.6%) off, and the first misses. 49 more measured values have no calculated one. A measured peak's assignment to a bonding is itself often inferred, and some were measured on another shell, as Ga's and Ge's 3d. Of the shifts in the first two groups, As's 2 were 0.53 eV (54%) off. As a test of the frozen core, HSE06's shifts between gas molecules were set against all-electron ΔSCF in PySCF: F 1s was, on average over 9 shifts, 0.05 eV (3%) off, mostly too large; As 3d was, in one shift, 0.16 eV (4%) too large; Al 2p was, on average over 2 shifts, 0.15 eV (12%) off. In r²SCAN, a cell of twice the area moved six shifts in three clean stacks by up to 0.04 eV (4% of a shift of 1 eV), and a 4 × 4 mesh of k-points by up to 0.01. A shift between two layers includes this model's interface dipole. Its error can only be judged from the band offsets, which have the functional's own error too. In our DFT code's HSE06 its barrier for holes from In₀.₅Ga₀.₅As into amorphous Al₂O₃, as a mean over its interfaces, is 1.04 eV (39%) over one laboratory's measurement. Over this study's defects the size checks average 0.02, 0.03 and 0.07 eV at charges 0, ±1 and ±2 (about 9, 3 and 6% of the initial-state changes), though far-reaching forms have none. At ±3 and ±4, where few have one, the correction for the defect's images averages 0.4 eV (25%). No higher charge has one, so those are the least sure. ", "notes": ["With the defect in charge 0, the defect has rebonded, and left the site at which it was built; the passivant has left the defect's own atoms, and bonds to Al250.", "With the defect in charge −2, the defect has rebonded, and left the site at which it was built; the passivant has left the defect's own atoms, and bonds to Al250."], "conventions": "A shift is positive where the binding energy is higher, and counts from a layer's mean line in the clean stack: As 3d from that of the In₀.₅Ga₀.₅As and Al 2p from that of the amorphous Al₂O₃. A mean line is that of the layer's regular inner atoms, with their mean initial state and the mean screening of up to three of them. A shift's initial-state part is that of the core's Kohn–Sham level in the ground state, and its final-state part is the rest, which comes from how the hole is screened. Each binding energy is calculated as a difference from the same line in a gas, and put on an absolute scale by the measured F 1s at 694.23 eV in HF (as given in Huang, J. Chem. Theory Comput., 20, 7990, 2024) and Al 2p at 79.33 eV in Al(C₅H₇O₂)₃ (as given in Schaaf, Lawrence Berkeley Laboratory preprint LBL-4176, 1975, on an old scale that is probably about 0.2 eV low). A shift uses no measured value. The valence edge of In₀.₅Ga₀.₅As is its bulk's, at the layer's middle in the clean stack, in each functional's own bands, and a crystal's includes spin–orbit coupling. Its distance from this cell's last filled level is our DFT code's, with r²SCAN's for PBEsol. A measurement from the Fermi level is higher by that level's height over the edge. An IAO charge is an atom's charge in our DFT code's intrinsic atomic orbitals, in HSE06, without the hole. Atoms keep their numbers in the clean stack. A depth counts from the plane that divides two layers, which an interface's own atoms can lie on either side of. Interface 1 is the upper (110) face of In₀.₅Ga₀.₅As under Al₂O₃. Interface 2 is the lower (110) face of In₀.₅Ga₀.₅As under Al₂O₃. Added atoms follow the last. A change is an atom's binding energy with the defect, less its own in the clean stack. Places in Å count from the defect's centre, with z across the layers.", "mean_lines_of_the_clean_stack": [{"line": "As 3d", "layer": "In₀.₅Ga₀.₅As", "inner_atoms": 33, "of_which_a_hole_counts_in_the_mean": 1, "shift_eV": "the zero", "As 3d binding energy from the valence edge of In₀.₅Ga₀.₅As, less that of gaseous AsH₃ from the vacuum, eV": {"HSE06": -8.47, "r²SCAN": -8.39, "PBEsol": -8.05}, "standard_deviation_of_their_initial_state_shifts_in_PBEsol_eV": 0.05, "slope_of_the_layer's_initial_state_shifts_along_z_in_PBEsol_eV_per_nm": -0.1, "part of the line that is screening by the other layers, in the continuum model, eV": 0.02}, {"line": "Al 2p", "layer": "amorphous Al₂O₃", "inner_atoms": 31, "of_which_a_hole_counts_in_the_mean": 3, "shift_eV": "the zero", "Al 2p binding energy from the valence edge of In₀.₅Ga₀.₅As, eV": {"HSE06": 75.54, "r²SCAN": 75.69, "PBEsol": 75.74}, "standard_deviation_of_their_initial_state_shifts_in_PBEsol_eV": 0.32, "slope_of_the_layer's_initial_state_shifts_along_z_in_PBEsol_eV_per_nm": -0.34, "part of the line that is screening by the other layers, in the continuum model, eV": -0.15}], "the_same_atoms_in_the_clean_stack": [{"atom": "As103", "place": "1.0 Å into the In₀.₅Ga₀.₅As from interface 1", "bonds_angstrom": {"H112": 1.513, "Ga107": 2.45, "Ga104": 2.634, "In91": 2.669}, "iao_charge": -0.03, "As 3d shift, eV": {"HSE06": 0.58, "r²SCAN": 0.6, "PBEsol": 0.48}, "parts_of_PBEsol's_shift_eV": {"initial_state": 0.19, "final_state": 0.29}}, {"atom": "Al250", "place": "2.5 Å into the amorphous Al₂O₃ from interface 1", "bonds_angstrom": {"O246": 1.744, "O211": 1.765, "O185": 1.779, "O237": 1.78}, "iao_charge": 1.34, "Al 2p shift, eV": {"HSE06": -0.06, "r²SCAN": -0.14, "PBEsol": -0.21}, "parts_of_PBEsol's_shift_eV": {"initial_state": 0.13, "final_state": -0.34}}], "with_the_defect": [{"charge": "0", "net_spin_moment_mu_B": 0, "Fermi levels at which our DFT code's HSE06 has it lowest of the charges that stayed at the defect, in eV over the valence edge of In₀.₅Ga₀.₅As where that layer comes nearest, in a gap of 0.52 eV": [0.0, 0.04], "place": "0.3 Å into the amorphous Al₂O₃ from interface 1", "new_bonds_angstrom": {"As93–As103": 2.57, "Ga104–O193": 2.01, "Al250–F263": 1.74}, "broken_bonds_angstrom": {"As93–Ga104": 2.92}, "atoms_with_a_hole": [{"atom": "F263", "which": "added", "place": "2.1 Å into the amorphous Al₂O₃ from interface 1", "bonds_angstrom": {"Al250": 1.739}, "iao_charge": -0.58, "F 1s binding energy from the valence edge of In₀.₅Ga₀.₅As, eV": {"HSE06": 684.76, "r²SCAN": 685.06, "PBEsol": 685.08}}, {"atom": "As103", "which": "1.8 Å from the defect's centre", "place": "1.4 Å into the In₀.₅Ga₀.₅As from interface 1", "bonds_angstrom": {"Ga107": 2.525, "Ga104": 2.563, "As93": 2.572, "In91": 2.78}, "iao_charge": -0.04, "As 3d shift, eV": {"HSE06": 0.43, "r²SCAN": 0.35, "PBEsol": 0.25}, "parts_of_PBEsol's_shift_eV": {"initial_state": 0.45, "final_state": -0.2}, "change_eV": {"HSE06": -0.15, "r²SCAN": -0.26, "PBEsol": -0.23}, "parts_of_PBEsol's_change_eV": {"initial_state": 0.26, "final_state": -0.49}}, {"atom": "Al250", "which": "bonded to the added F", "place": "2.4 Å into the amorphous Al₂O₃ from interface 1", "bonds_angstrom": {"F263": 1.739, "O246": 1.821, "O185": 1.836, "O211": 1.841, "O237": 1.887}, "iao_charge": 1.36, "Al 2p shift, eV": {"HSE06": -0.62, "r²SCAN": -0.61, "PBEsol": -0.61}, "parts_of_PBEsol's_shift_eV": {"initial_state": -0.64, "final_state": 0.03}, "change_eV": {"HSE06": -0.56, "r²SCAN": -0.47, "PBEsol": -0.4}, "parts_of_PBEsol's_change_eV": {"initial_state": -0.76, "final_state": 0.36}}], "near_atoms_angstrom": {"F263": [-0.15, -0.18, 1.74], "As103": [0.15, 0.18, -1.74], "Ga104": [1.35, -1.76, -0.59], "Al250": [-1.7, 0.5, 2.11], "O113": [2.7, -0.61, 0.22], "O115": [1.76, 2.13, 0.55], "Ga107": [0.91, 2.55, -1.32], "O211": [-0.93, 2.17, 2.19], "O185": [-3.05, 0.64, 0.87], "Al243": [0.76, 2.62, 1.94], "O246": [-2.43, -1.16, 2.3], "O176": [2.76, 0.22, 2.49], "As93": [1.9, -0.86, -3.31], "In91": [-2.11, 0.69, -3.29], "O199": [-0.21, -2.91, 2.88], "Al125": [-1.95, -2.76, 2.54], "O254": [0.54, -0.24, 4.42], "Al173": [0.75, -1.95, 3.95], "Al160": [1.98, 0.81, 3.98]}, "PBEsol's initial-state changes of the near atoms' lines, with no hole, eV": {"As103 3d": 0.26, "Ga104 2p": 0.19, "Al250 2p": -0.76, "O113 1s": -0.04, "O115 1s": -0.04, "Ga107 2p": -0.02, "O211 1s": -0.93, "O185 1s": -0.5, "Al243 2p": -0.23, "O246 1s": -0.72, "O176 1s": -0.21, "As93 3d": 0.63, "In91 3d": 0.07, "O199 1s": -0.17, "Al125 2p": -0.23, "O254 1s": -0.34, "Al173 2p": -0.03, "Al160 2p": -0.2}}, {"charge": "−2", "net_spin_moment_mu_B": 0, "Fermi levels at which our DFT code's HSE06 has it lowest of the charges that stayed at the defect, in eV over the valence edge of In₀.₅Ga₀.₅As where that layer comes nearest, in a gap of 0.52 eV": [0.04], "place": "0.7 Å into the amorphous Al₂O₃ from interface 1", "new_bonds_angstrom": {"As103–Al250": 2.51, "Al225–O237": 2.07, "Al250–F263": 1.79}, "broken_bonds_angstrom": {"Al127–O196": 2.71, "O237–Al250": 2.98}, "atoms_with_a_hole": [{"atom": "F263", "which": "added", "place": "2.2 Å into the amorphous Al₂O₃ from interface 1", "bonds_angstrom": {"Al250": 1.789}, "iao_charge": -0.57, "F 1s binding energy from the valence edge of In₀.₅Ga₀.₅As, eV": {"HSE06": 683.89, "r²SCAN": 684.25, "PBEsol": 684.36}}, {"atom": "As103", "which": "1.5 Å from the defect's centre", "place": "0.7 Å into the In₀.₅Ga₀.₅As from interface 1", "bonds_angstrom": {"Ga107": 2.424, "Al250": 2.511, "Ga104": 2.545, "In91": 2.62}, "iao_charge": -0.25, "As 3d shift, eV": {"HSE06": -0.58, "r²SCAN": -0.57}, "parts_of_PBEsol's_shift_eV": {"initial_state": -0.7, "final_state": 0.18}, "change_eV": {"HSE06": -1.17, "r²SCAN": -1.17, "PBEsol": -1.01}, "parts_of_PBEsol's_change_eV": {"initial_state": -0.9, "final_state": -0.11}}, {"atom": "Al250", "which": "bonded to the added F", "place": "1.6 Å into the amorphous Al₂O₃ from interface 1", "bonds_angstrom": {"F263": 1.789, "O246": 1.83, "O185": 1.856, "O211": 1.901, "As103": 2.511}, "iao_charge": 1.2, "Al 2p shift, eV": {"HSE06": -1.47, "r²SCAN": -1.44, "PBEsol": -1.34}, "parts_of_PBEsol's_shift_eV": {"initial_state": -0.76, "final_state": -0.58}, "change_eV": {"HSE06": -1.41, "r²SCAN": -1.3, "PBEsol": -1.13}, "parts_of_PBEsol's_change_eV": {"initial_state": -0.89, "final_state": -0.24}}], "near_atoms_angstrom": {"As103": [-0.29, 0.42, -1.45], "F263": [0.29, -0.42, 1.45], "Al250": [-1.25, 0.27, 0.86], "Ga104": [1.41, -1.47, -1.44], "O211": [-0.8, 1.87, 1.78], "O115": [1.93, 2.05, 0.19], "O246": [-2.12, -1.25, 1.4], "O113": [2.77, -0.67, -0.27], "Al243": [0.89, 2.47, 1.58], "O185": [-3.0, 0.6, 0.32], "Ga107": [0.94, 2.5, -1.61], "O176": [3.06, 0.13, 2.04], "Al147": [3.13, -1.67, 1.24], "Al125": [-1.67, -2.77, 1.99], "O199": [0.03, -3.01, 2.42], "In91": [-1.97, 0.59, -3.46], "O254": [0.85, -0.32, 4.02], "Al173": [0.97, -2.02, 3.47], "Al160": [2.27, 0.7, 3.52]}, "PBEsol's initial-state changes of the near atoms' lines, with no hole, eV": {"As103 3d": -0.9, "Al250 2p": -0.89, "Ga104 2p": -0.47, "O211 1s": -0.98, "O115 1s": -0.47, "O246 1s": -1.25, "O113 1s": -0.5, "Al243 2p": -0.43, "O185 1s": -1.02, "Ga107 2p": -0.42, "O176 1s": -0.56, "Al147 2p": -0.54, "Al125 2p": -0.86, "O199 1s": -0.77, "In91 3d": -0.38, "O254 1s": -0.93, "Al173 2p": -0.51, "Al160 2p": -0.6}}], "agreement_of_the_functionals_on_the_changes": {"margin": 0.1, "all methods": {"on_each_atom's_sign": {"agree": 4, "disagree": 0}, "on_each_pair's_order": {"agree": 6, "disagree": 0}}, "r²SCAN against HSE06": {"on_each_atom's_sign": {"agree": 4, "disagree": 0}, "on_each_pair's_order": {"agree": 6, "disagree": 0}, "mean_difference": 0.0225, "mean_absolute_difference_as_percent_of_the_mean_size": 9.4, "mean_absolute_difference_in_changes_between_atoms_as_percent_of_their_mean_size": 17.1}, "PBEsol against HSE06": {"on_each_atom's_sign": {"agree": 4, "disagree": 0}, "on_each_pair's_order": {"agree": 6, "disagree": 0}, "mean_difference": 0.13, "mean_absolute_difference_as_percent_of_the_mean_size": 20.7, "mean_absolute_difference_in_changes_between_atoms_as_percent_of_their_mean_size": 24.6}}, "median minutes for one hole on 32 CPUs, with each functional starting from the last one's orbitals": {"PBEsol": 5.4, "r²SCAN": 8.2, "HSE06": 43.7}, "run_times": ["single points of the ground state in VASP, in PBEsol, then r²SCAN, then HSE06, 3 runs (262 atoms): 4,801 to 8,737 s each on 32 vCPUs (AMD EPYC).", "single points with a core hole in VASP, in PBEsol, then r²SCAN, then HSE06, 12 runs (262 atoms): 3,097 to 4,207 s each on 32 vCPUs (AMD EPYC, Intel Xeon).", "single points with a core hole in VASP, in PBEsol, then r²SCAN (262 atoms): 801 s on 32 vCPUs (Intel Xeon)."]}